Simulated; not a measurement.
{"formula": "C6H24N4O8", "space_group": "P-1", "property": "effective masses", "method": {"name": "r²SCAN+rVV10 without spin–orbit coupling or phonons, as the bare bands' conductivity masses, averaged over each edge's carriers at 300 K", "program": "The DFT code and BoltzTraP2 26.3.1"}, "notes": ["A carrier's mass is the harmonic mean over directions.", "The distance to the next band is the least at one k-point, among the states within 0.1 eV of the edge.", "A density-of-states mass gives the effective density of states at 300 K, and can lie under the conductivity mass where a band isn't parabolic.", "Values are capped at 50 mₑ. A heavier mass is only rough, and the interpolation's noise can make it far too light.", "Coordinates of k are in the reciprocal axes of the conventional cell.", "The remaining notes are on the crystal's structure and ground state.", "In a crystal of molecules, the gap in r²SCAN+rVV10 was typically 35 to 45% narrower than by G₀W₀ in our tests."], "caution": "Some of these results are doubtful; see the notes after them.", "structure": {"cell": {"a": 6.152, "b": 6.864, "c": 8.167, "alpha": 71.64, "beta": 74.62, "gamma": 84.75}, "sites": [["C", "2i", 0.0311, 0.4756, 0.1711], ["C", "2i", 0.1803, 0.6319, 0.694], ["C", "2i", 0.1931, 0.5191, 0.2676], ["H", "2i", 0.0996, 0.7644, -0.0082], ["H", "2i", 0.1013, 0.6071, 0.356], ["H", "2i", 0.155, 0.9268, 0.6466], ["H", "2i", 0.1742, 0.1399, 0.8294], ["H", "2i", 0.2485, 0.3726, 0.3484], ["H", "2i", 0.2543, 0.5358, 0.6084], ["H", "2i", 0.2417, 0.9266, 0.3639], ["H", "2i", 0.2408, 0.1023, 0.1811], ["H", "2i", 0.308, 0.3984, -0.0035], ["H", "2i", 0.3064, 0.6441, 0.7629], ["H", "2i", 0.3662, 0.7703, 0.1588], ["H", "2i", 0.3992, 0.0179, 0.7773], ["O", "2i", 0.1287, 0.8283, 0.5878], ["O", "2i", 0.2362, 0.0214, 0.7865], ["O", "2i", 0.3179, 0.9727, 0.2359], ["O", "2i", 0.3818, 0.6313, 0.1449], ["N", "2i", 0.0381, 0.3258, 0.9369], ["N", "2i", 0.1505, 0.3426, 0.0651]], "relaxed_in": "r²SCAN+rVV10", "starting_structure": "a measured one from the Crystallography Open Database"}, "values": {"electron_mass_mₑ": 1.5, "electron_masses_by_direction_mₑ": {"at 19° from the normal to the ab plane": 1.1, "at 17° from [110]": 1.2, "at 22° from [1−10]": 4.3}, "electron_density_of_states_mass_mₑ": 2.9, "effective_density_of_conduction_states_at_300_K_per_cm3": 1.3e+20, "conduction_bottom_at": "near k = (0.1, 0.25, −0.03)", "distance_to_the_next_conduction_band_eV": 0.87, "hole_mass_mₑ": 31, "hole_masses_by_direction_mₑ": {"at 4° from b": 12, "at 15° from c": "over 50", "at 6° from the normal to the bc plane": "over 50"}, "hole_density_of_states_mass_mₑ": 19, "effective_density_of_valence_states_at_300_K_per_cm3": 2.1e+21, "valence_top_at": "zone-boundary point k = (0, 0, 0.5)", "distance_to_the_next_valence_band_eV": 0.95}, "ground_state": {"method": "r²SCAN+rVV10", "program": "dft", "energy_above_hull_meV_per_atom": 176, "magnetic_order": "none"}, "notes_on_the_results": {"notes": ["Holes, whose edge lies at the zone-boundary point k = (0, 0, 0.5): 12.4 mₑ at 4° from b, 98 at 15° from c and 240 at 6° from the normal to the bc plane, with a harmonic mean of 31.5. Their density-of-states mass, with all bands and valleys, is 19.0 mₑ. At the edge's own wavevector, the next band lies 0.97 eV lower. Among the states within 0.1 eV of the edge, that vertical distance falls to about 0.95 eV.", "The remaining notes are on the crystal's structure and ground state.", "Its volume ends 7% smaller than in the measured structure from which it began. The calculation leaves out thermal and zero-point expansion."], "on_the_method": {"known_error": "We have no test on crystals of molecules or on bands as narrow as its holes', whose masses depend strongly on the functional, and whose real carriers often hop as small polarons."}}, "run_times": {"this_property": ["r²SCAN+rVV10 single point with band energies, 6 runs (42 atoms, 36 k-points): from 6 s (bands at 1 k-point) to 21 s (bands at 320 k-points) on 16 vCPUs (AMD EPYC), summing to 93 s.", "BoltzTraP2, band interpolation and Boltzmann transport (42 atoms, 2 bands, 603 irreducible k-points): 10 s on 4 vCPUs (AMD EPYC).", "Together these used 25 vCPU-minutes."]}}